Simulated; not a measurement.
{"formula": "CsIn7S9", "space_group": "Pmmn", "property": "Bader charges", "method": {"name": "r²SCAN+rVV10, with Bader's analysis of the density", "program": "our DFT code", "known_error": "In our tests on over 100 crystals, our DFT code's and VASP's mean charges of an element differed by 0.01 e in the median, and by about 0.3 e at most, in perchlorates, where our DFT code's match a calculation with all the electrons."}, "notes": ["Sites are numbered by element in the order of the structure's list, and are given only where an element's atoms differ by 0.05 e or more.", "A Bader charge is not an oxidation state: in a salt it's usually smaller, and in an alloy it also counts how the atoms share the space.", "Our own script averages the atoms' charges, and gives any maximum of the density on a bond between two like atoms of a non-metal or metalloid to those atoms.", "The remaining notes are on the crystal's structure and ground state.", "The gap in r²SCAN+rVV10 is typically 20 to 30% too narrow, by our tests."], "values": {"mean_charges_e": {"Cs": 0.84, "In": 1.15, "S": -0.99}, "charges_of_unlike_sites_e": {"In1": 1.32, "In2": 1.0, "In3": 0.94, "In4": 1.44}, "mean_basin_volumes_Å3": {"Cs": 37.4, "In": 19.3, "S": 29.4}}, "structure": {"origin_choice": 2, "cell": {"a": 3.924, "b": 24.737, "c": 9.008}, "sites": [["Cs", "2a", 0.25, 0.25, 0.121], ["In", "2b", 0.25, 0.75, 0.3461], ["In", "4e", 0.25, 0.0994, 0.4441], ["In", "4e", 0.25, 0.1185, 0.7453], ["In", "4e", 0.25, 0.5364, 0.8409], ["S", "2a", 0.25, 0.25, 0.4958], ["S", "4e", 0.25, 0.0061, 0.3301], ["S", "4e", 0.25, 0.0593, 0.9696], ["S", "4e", 0.25, 0.6324, 0.7115], ["S", "4e", 0.25, 0.6758, 0.1592]], "relaxed_in": "r²SCAN+rVV10", "starting_structure": "a calculated one from the Materials Cloud three-dimensional crystals database, as copied in the data set Massive Atomic Diversity"}, "ground_state": {"method": "r²SCAN+rVV10", "program": "our DFT code", "energy_above_hull_meV_per_atom": 0, "magnetic_order": "none"}, "run_times": {"this_property": ["Our DFT code, r²SCAN+rVV10 single point with Bader charges (34 atoms, 42 k-points): 37 s on 16 vCPUs (AMD EPYC)."]}}